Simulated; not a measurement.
{"title": "On GaN(0001), with three Cl for every four top Ga atoms, one Ga atom takes 1 Me₂amd in exchange for the surface's halide", "sort": "ligand exchange", "process": "A model of a step in thermal atomic layer etching. Materials and reagents are varied systematically, so this pair needn't be a known or workable etch.", "surface": "GaN(0001), with three Cl for every four top Ga atoms. The reacting atom is one of the top Ga atoms, chosen for its bonds to Cl. It starts with 3 N and 2 Cl as neighbours, of which no Cl is terminal.", "notation": "Each energy is that of its equation's right side less the left, so it's negative where energy is released. What isn't in square brackets is a gas. Me₂amd is N,N'-dimethylacetamidinate.", "series": [{"series": "On chlorides, heavier halides and chlorinated surfaces, a metal atom takes 1 Me₂amd in exchange for the surface's halide", "what_changes": "the surface", "here": "GaN(0001), with three Cl for every four top Ga atoms"}, {"series": "On GaN(0001), with three Cl for every four top Ga atoms, one Ga atom takes 1 of an anionic ligand in exchange for the surface's halide", "what_changes": "the ligand", "here": "Me₂amd"}, {"series": "On GaN(0001), with three Cl for every four top Ga atoms, one Ga atom takes one Me₂amd after another", "what_changes": "their number", "here": 1}], "method": {"slab": "The slab was cut from the bulk crystal, with 4 bilayers, and H on three in four of the back's N atoms, which fills its bands. The lowest 2 bilayers and those H are held. For this record DFT relaxed all but the 57 held atoms of the slab's 114 (Ga₄₈N₄₈H₉Cl₉), in a periodic cell of 11.01 by 11.01 Å at 120° (1.05 nm²) that is 32.5 Å high.", "dft": "Plane-wave PAW DFT in our DFT code, with a cutoff of 570 eV (around which the plane waves fade out), a 2×2 mesh of k-points shifted from Γ by 0.5 and 0.5 of a step, Gaussian smearing of 0.02 eV and a dipole correction. Each gas is one molecule in a box, at the same cutoff. Structures were converged on r²SCAN+rVV10's own forces, to 0.03 eV/Å unless a doubt says otherwise, by our optimiser, in which a learned potential only chooses the next point. Each energy is then a single point with a search for lower electronic states, magnetic ones included. The values in HSE06-D3(BJ), rev-vdW-DF2, RPBE and ωB97M-V are such single points on r²SCAN+rVV10's structures, and not those methods' own minima or saddles. RPBE has no dispersion term, so can put a state that dispersion binds, as it does a large adsorbed molecule, far too high.", "search": "Each changed surface was searched with the potential PET-MAD-S 1.6, learned from r²SCAN without spin, with D3(BJ) added, in 144 relaxations from random starts, short hot dynamics, ligands placed anew and hops of anions. Only forms in which every ligand is whole and bonded to the reacting atom, and no other metal atom has moved by over 1.6 Å, were counted. Molecules' shapes and spins were searched with the learned potential OrbMol-v2. DFT relaxed the lowest one or few of each, and its own lowest is given. A lower form may exist."}, "known_errors": ["This sort missed our check against the temperatures at which chlorosilanes and TiCl₄ begin to etch fluoride powders, which tests only an order. Over 17 cases, the energy of an atom's whole removal from one flat face in r²SCAN+rVV10 put 28 of 38 like pairs (74%) in the measured order, where the mark was 75% and chance gives 50%. Those cases rest on seven slabs, and no other ligand or sort of surface was tested.", "A search with twice the effort and another seed led DFT to a form of one of the changed surfaces over 0.1 eV lower in 11 of 46 repeated cases (by up to 1.33 eV). Those repeats were made without any deeper search. On halides, slabs with 1.5 to 2.1 times the atoms changed 12 cases' energies by 0.076 eV on average (2.1% of their mean size), and by at most 0.22. VASP, on the same structures and where it found the same total moments, changed 26 cases' energies by 0.035 eV on average (1.3% of their mean size), and by at most 0.18. A finer k-mesh changed 24 cases' energies by 0.007 eV on average (0.2% of their mean size), and by at most 0.08.", "With two or more ligands on the atom, one search alone can miss a far lower form. ", "Molecules and crystals passed our check of the changes between like cases, against measured or tabulated enthalpies, which include the vibrations that these energies lack. r²SCAN+rVV10's mean errors, with their shares of the enthalpies' mean size, were 0.17 eV (5%) for 19 sublimations of halides, 0.10 eV (9%) for 13 gaseous dimers and adducts, 0.31 eV (33%) for 9 gas reactions that each exchange two to four F for Cl (half of it from InF₃ alone) and 0.33 eV (35%) for 4 reactions that form gaseous acetylacetonates. In the first two groups its values mostly lie above the enthalpies. On r²SCAN+rVV10's structures the four shares were 4, 8, 50 and 52% in HSE06-D3(BJ); 11, 10, 39 and 46% in rev-vdW-DF2; 43, 42, 41 and 53% in RPBE; 4, 5, 35 and 24% in ωB97M-V.", "Energies are electronic ones, extrapolated to no smearing, with no zero-point, thermal or entropy terms and no spin–orbit coupling. They hold for this slab and coverage, and the slab's size wasn't varied for this case.", "These are differences between minima. No barrier was calculated, nor any decomposition of the ligands, and each gas is the one written molecule, though some would condense or form larger ones."], "doubts": ["The slab is undoped, so the field of the crystal's spontaneous polarisation isn't screened by carriers."], "values": [{"quantity": "energy to take up the last ligand from its acid", "definition": "[the starting surface] + H(Me₂amd) → [the surface with 1 Me₂amd on its Ga atom and 1 Cl fewer] + HCl", "eV": {"r²SCAN+rVV10": 0.21, "HSE06-D3(BJ)": 0.15, "rev-vdW-DF2": 0.42, "RPBE": 1.87, "ωB97M-V": -0.03}, "agreement": "The 4 methods with dispersion lie on both sides of zero, and span 0.45 eV, at least twice the size of r²SCAN+rVV10's value. RPBE, without dispersion, has the same sign as r²SCAN+rVV10."}], "notes": ["With 1 Me₂amd, 2 of the surface's own Cl have gone to new sites, and that state's energy includes this, on which the methods can differ much."], "states": {"about": "All of these are r²SCAN+rVV10's, unless a key names another method. An atom's number is its place in the cell, and a bonded neighbour is any atom within about 1.3 times the sum of the covalent radii. A slab's gap and edges are those of the whole thin slab at its k-points, surface states and underside included, so they aren't the material's own. Those points omit Γ, so they can overstate even the slab's gap, and serve only to compare states. The dipole is the whole cell's, and is positive where its positive end is on top. Numbers differ from state to state. Positions are those of the reacting atom, its ligands and their bonded neighbours, or of the atoms around a vacancy, with the vacuum along +z.", "each": [{"state": "the starting surface", "formula": "Ga₄₈N₄₈H₉Cl₉", "bonded_neighbours_Å": {"Ga90": "N74 1.95, N78 1.97, N81 1.98, Cl111 2.58, Cl107 2.64"}, "bonds_that_tie_it_to_the_surface_Å": {"Ga90": [1.95, 1.97, 1.98, 2.58, 2.64]}, "bader_charges_e": {"Ga90": 1.68}, "gap_eV": {"r²SCAN+rVV10": 3.03, "HSE06-D3(BJ)": 3.75}, "band_edges_from_the_vacuum_eV": {"r²SCAN+rVV10": {"highest_filled": -7.92, "lowest_empty": -4.89}, "HSE06-D3(BJ)": {"highest_filled": -8.5, "lowest_empty": -4.75}}, "dipole_e_Å": -2.03, "positions_Å": "N74 3.71 -0.10 14.73; N78 3.63 3.10 14.79; N81 6.39 1.68 14.70; Ga90 4.57 1.50 15.44; Cl107 2.76 0.96 17.29; Cl111 6.00 0.35 17.26"}, {"state": "the surface with 1 Me₂amd on its Ga atom and 1 Cl fewer", "formula": "Ga₄₈C₄H₁₈N₅₀Cl₈", "other_starts_relaxed_by_dft_lie_higher_by_eV": [0.04, 0.16, 0.17], "bonded_neighbours_Å": {"Ga90": "N114 1.93, N78 1.94, N74 1.97, N81 1.97"}, "bonds_that_tie_it_to_the_surface_Å": {"Ga90": [1.94, 1.97, 1.97]}, "ligands'_bonds_to_metal_atoms_Å": ["Me₂amd: N114–Ga90 1.93, N118–Ga88 1.94"], "rise_from_its_starting_place_Å": 0.01, "bader_charges_e": {"Ga90": 1.7, "N114": -1.34, "N118": -1.32, "sum over the ligands": -0.44}, "gap_eV": {"r²SCAN+rVV10": 2.08, "HSE06-D3(BJ)": 2.8}, "band_edges_from_the_vacuum_eV": {"r²SCAN+rVV10": {"highest_filled": -6.22, "lowest_empty": -4.14}, "HSE06-D3(BJ)": {"highest_filled": -6.8, "lowest_empty": -4.0}}, "dipole_e_Å": -1.6, "positions_Å": "N74 3.66 -0.01 14.79; N78 3.69 3.20 14.72; N81 6.39 1.55 14.80; Ga88 1.90 3.20 15.52; Ga90 4.54 1.62 15.45; N114 4.21 1.77 17.35; C115 5.05 0.91 18.18; C116 3.30 2.49 17.99; C117 3.30 2.43 19.49; N118 2.38 3.25 17.40; C119 1.81 4.29 18.27; H120 5.54 1.46 18.98; H121 4.47 0.08 18.59; H122 5.85 0.49 17.57; H123 2.37 2.77 19.91; H124 3.47 1.41 19.83; H125 4.12 3.05 19.89; H126 2.58 4.73 18.89; H127 0.99 3.91 18.88; H128 1.40 5.10 17.66"}, {"state": "H(Me₂amd)", "formula": "C₄H₁₀N₂", "other_starts_relaxed_by_dft_lie_higher_by_eV": [0.05], "bonded_neighbours_Å": {"H1": "N2 1.00"}, "bader_charges_e": {"H1": 0.39, "N6": -1.24}}, {"state": "HCl", "formula": "HCl", "bonded_neighbours_Å": {"H1": "Cl2 1.28"}, "bader_charges_e": {"H1": 0.29, "Cl2": -0.29}}]}, "run_times": ["r²SCAN+rVV10 relaxation in our DFT code, with the learned potential PET-MAD choosing the steps, 5 runs (114 to 128 atoms): 104 to 233 s each on 16 vCPUs (AMD EPYC, Intel Xeon).", "r²SCAN+rVV10 single point in our DFT code, with a search for lower electronic states, 5 runs (114 to 128 atoms): 192 to 398 s each on 16 vCPUs (AMD EPYC, Intel Xeon).", "search for low forms with the learned potential PET-MAD and D3(BJ), 2 runs (114 to 128 atoms): 1,994 to 3,644 s each on 16 vCPUs (AMD EPYC).", "rev-vdW-DF2 single point in our DFT code, with a search for lower electronic states, 2 runs (114 to 128 atoms): 173 to 292 s each on 16 vCPUs (Intel Xeon).", "RPBE single point in our DFT code, with a search for lower electronic states, 2 runs (114 to 128 atoms): 128 to 222 s each on 16 vCPUs (AMD EPYC, Intel Xeon).", "HSE06-D3(BJ) single point in our DFT code, with a search for lower electronic states, 2 runs (114 to 128 atoms): 27 to 36 s each on one H100.", "ωB97M-V single point in our DFT code, with a search for lower electronic states, 2 runs (114 to 128 atoms): 74 to 77 s each on one H100.", "search for a molecule's low forms with the learned potential OrbMol-v2, 2 runs (2 to 16 atoms): 9 to 80 s each on 8 vCPUs (AMD EPYC).", "r²SCAN+rVV10 relaxation of a molecule in our DFT code, with the learned potential OrbMol-v2 choosing the steps, 3 runs (2 to 16 atoms): 13 to 30 s each on 16 vCPUs (AMD EPYC).", "r²SCAN+rVV10 single point of a molecule in our DFT code, with a search for lower electronic states, 3 runs (2 to 16 atoms): 37 to 47 s each on 8 vCPUs (AMD EPYC).", "rev-vdW-DF2 single point of a molecule in our DFT code, with a search for lower electronic states, 2 runs (2 to 16 atoms): 21 to 47 s each on 8 vCPUs (AMD EPYC).", "RPBE single point of a molecule in our DFT code, with a search for lower electronic states, 2 runs (2 to 16 atoms): 9 to 29 s each on 8 vCPUs (AMD EPYC).", "HSE06-D3(BJ) single point of a molecule in our DFT code, with a search for lower electronic states (16 atoms): 27 s on 16 vCPUs (AMD EPYC).", "ωB97M-V single point of a molecule in our DFT code, with a search for lower electronic states (16 atoms): 129 s on 16 vCPUs (AMD EPYC).", "HSE06-D3(BJ) single point of a molecule in our DFT code, with a search for lower electronic states (2 atoms): 17 s on 8 vCPUs (AMD EPYC).", "ωB97M-V single point of a molecule in our DFT code, with a search for lower electronic states (2 atoms): 60 s on 8 vCPUs (AMD EPYC)."]}